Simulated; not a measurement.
{"material": "amorphous SiO₂/largely crystalline HfO₂ with an oxide layer of 50% Ba and 50% Sc", "family": "dipole layers between amorphous silica and largely crystalline hafnia", "design": {"dopant": "Sc", "codopant": "Ba", "share": 50}, "added_cations_1e14_per_cm2": {"Ba": 3.63, "Sc": 3.63}, "method": "Learned potentials made this structure. NEP89 quenched the two films, and PET-MAD relaxed them, and then, with every mass set to 25 u, melted the middle of the stack at 5000 K, held it at 3200 K for 4.5 ps, cooled it to 1400 K in 9 ps and then to 100 K, and relaxed it. r²SCAN at 500 eV (PAW, Γ point, dipole correction) then relaxed it for up to 12 steps, towards 0.12 eV/Å. Atoms tagged 0 stayed where the potentials put them, and those tagged 2 moved as one body. The undoped stacks' and crystalline oxides' values were calculated beforehand in the DFT code, with the same PAW files. A threshold shift is the vacuum step of a blank, which is the same stack with a layer of HfO₂, less this stack's.", "check_against_measurements": "This method missed its check: for six elements, differences between mean shifts were 0.32 V off, where 0.25 was allowed and predicting no change gives 0.44. That supports a large change's direction, and not its size. The other quantities are unchecked. No measured shift was compared for Ba. Measured with Sc alone, in other stacks: −0.05 V for a whole film of its oxide, with fixed charge taken out (Adachi et al., ECS Transactions 11(4), 157, 2007).", "limits": "There is no silicon channel, gate metal or fixed charge, and the layer was put at the interface by hand. The potentials have no explicit long-range electrostatics. PET-MAD's energies favour large dipoles more than r²SCAN's do, so it probably exaggerates differences between layers. The slab's free faces can set its gap. The melt's height is fixed by an assumed volume for each oxide, which the added thickness mostly repeats.", "note": "This is one small glass. Its step scatters from glass to glass by 0.6 to 1.2 V, depending on the layer, so only the mean of many is a prediction. A state's shares are as the DFT code divides it among the atoms, and another division would give other shares.", "zero_of_the_shifts": "The blank only adds HfO₂ to HfO₂, which should shift nothing, yet its vacuum step lies 0.26 ± 0.05 V from that of the stack with no layer, for an unknown cause. So the zero of these shifts is unsure by about that much, and those from the blank were mostly more negative than the measured ones.", "threshold_shift_of_all_cells_V": {"mean": -0.88, "standard_error": 0.081, "cells": 128, "mean_from_the_stack_with_no_layer": -0.615}, "r2SCAN": {"vacuum_step_hafnia_less_silica_eV": 0.178, "slab_gap_eV": 3.557, "highest_filled_state_shares": {"Si": 0.0, "O": 0.95, "Hf": 0.05, "Ba": 0.0, "Sc": 0.0}, "lowest_empty_state_shares": {"Si": 0.25, "O": 0.69, "Hf": 0.0, "Ba": 0.04, "Sc": 0.01}, "threshold_shift_V": -2.011, "largest_force_left_eV_per_angstrom": 0.083, "dopants": {"Ba": {"effective_coordination_number": 4.84, "oxygen_bond_angstrom": 2.71, "share_of_its_oxygens_on_Si": 0.58, "share_of_its_oxygens_on_Hf": 0.47}, "Sc": {"effective_coordination_number": 5.09, "oxygen_bond_angstrom": 2.075, "share_of_its_oxygens_on_Si": 0.35, "share_of_its_oxygens_on_Hf": 0.7}}, "Si_O_Si_bridges": 42, "oxygens_on_one_Si": 12, "O_O_bonds": 0}, "structure_from_the_learned_potentials": {"cell_angstrom": [10.5, 10.5, 29.0], "elements": "Si O O O O Si O Si O O O O O O O O Si O O O O Si Si O Si Si Si Si O O O O O O O O O Si O O O Si Si O O O Si O Si Si Si Si O O Si O O O O O O O Si Si O O Si Si O Si O O Hf O O O Hf O O Hf O Hf Hf Hf O O O Hf Hf Hf O O O O O O O O O O O Hf O Hf Hf O O O Hf Hf O Hf O Hf O O O O O Hf Hf O O O O O Hf O O O O Hf Hf O Hf O O O O O O O Hf Hf O Ba O Sc O Sc O Sc Ba O Ba O O O O Sc O Ba", "tags": "111110011001101000000000011101110111111111001001100110110110101100000001212111111121211212121212122122221121111111212222212221112212211122221222111111111111111111", "positions_angstrom": [[3.174, 8.379, 13.495], [0.466, 5.268, 14.522], [3.203, 9.605, 14.558], [2.062, 7.197, 13.942], [4.049, 0.015, 10.258], [8.188, 0.898, 6.692], [1.486, 5.811, 5.043], [2.66, 10.288, 11.069], [8.484, 7.648, 12.566], [5.612, 6.841, 7.039], [10.018, 4.666, 8.302], [8.167, 3.378, 9.751], [10.454, 6.229, 11.611], [2.063, 1.444, 7.663], [8.623, 9.175, 10.403], [3.98, 1.221, 5.714], [5.26, 0.381, 6.285], [0.76, 6.857, 7.358], [5.217, 0.581, 7.886], [10.128, 4.132, 5.796], [8.543, 2.496, 7.019], [6.962, 6.324, 7.838], [1.515, 7.2, 5.952], [6.756, 0.891, 5.88], [4.861, 9.972, 8.994], [8.754, 9.187, 12.049], [9.565, 2.62, 10.187], [9.476, 2.037, 14.891], [9.312, 0.175, 5.718], [2.409, 1.009, 12.07], [8.018, 5.742, 10.836], [0.188, 3.672, 10.851], [3.102, 7.544, 6.166], [10.191, 9.692, 12.51], [3.065, 4.896, 14.872], [2.743, 8.895, 11.922], [6.224, 9.358, 9.605], [9.36, 5.047, 14.744], [1.479, 10.377, 9.924], [10.377, 1.8, 9.0], [6.377, 5.407, 9.051], [1.981, 5.551, 13.907], [1.259, 4.335, 5.756], [4.125, 8.691, 8.301], [1.611, 5.584, 9.687], [7.865, 5.227, 6.973], [2.407, 1.551, 6.033], [3.208, 1.861, 15.713], [8.908, 6.2, 12.065], [0.943, 5.465, 8.179], [9.067, 4.085, 7.051], [7.74, 9.172, 9.047], [5.9, 4.162, 11.246], [0.387, 9.993, 7.582], [7.664, 10.266, 14.523], [8.654, 5.175, 13.286], [1.448, 0.438, 5.337], [9.269, 1.568, 11.319], [2.095, 5.04, 12.297], [7.754, 7.709, 8.271], [0.119, 2.191, 13.813], [8.077, 10.421, 8.037], [7.094, 4.512, 10.283], [0.94, 5.067, 11.109], [0.643, 8.482, 5.399], [5.111, 9.277, 5.96], [0.287, 9.986, 5.959], [4.492, 8.036, 6.844], [2.027, 2.975, 5.299], [0.948, 0.635, 8.583], [1.867, 4.512, 7.259], [8.631, 5.911, 15.855], [8.475, 9.756, 22.418], [9.605, 4.14, 17.814], [4.595, 9.749, 23.905], [6.064, 2.042, 19.853], [1.067, 0.953, 20.078], [8.07, 1.352, 14.481], [0.627, 9.646, 20.402], [0.223, 7.778, 19.955], [9.606, 8.222, 18.329], [3.958, 8.151, 19.429], [0.641, 0.994, 23.516], [4.448, 1.014, 19.616], [7.36, 1.007, 22.135], [8.7, 6.513, 20.245], [1.964, 4.07, 17.527], [5.892, 1.002, 23.529], [7.558, 3.974, 17.067], [3.232, 6.24, 22.424], [9.938, 0.96, 18.747], [1.786, 9.742, 23.943], [5.778, 6.907, 19.689], [4.595, 6.243, 23.906], [3.465, 6.021, 20.3], [1.787, 6.239, 23.943], [7.747, 10.114, 17.929], [7.04, 6.255, 23.957], [1.79, 2.74, 23.942], [7.244, 4.693, 18.923], [4.645, 4.499, 21.941], [0.643, 7.992, 23.52], [4.641, 0.997, 21.944], [0.642, 4.492, 23.519], [2.324, 4.396, 19.497], [5.65, 9.532, 19.371], [4.598, 2.751, 23.898], [8.789, 9.494, 15.386], [9.677, 10.02, 17.152], [7.419, 8.201, 19.203], [6.186, 10.081, 15.15], [7.823, 1.154, 19.393], [4.282, 4.309, 18.529], [9.404, 4.568, 19.747], [9.888, 1.006, 21.932], [3.158, 2.577, 20.314], [9.892, 8.001, 21.936], [4.645, 7.992, 21.946], [9.845, 9.756, 23.89], [5.892, 4.502, 23.531], [8.478, 6.255, 22.424], [7.604, 2.159, 17.594], [7.363, 8.004, 22.139], [7.041, 2.753, 23.951], [7.038, 9.753, 23.948], [8.201, 9.768, 20.352], [5.486, 4.965, 19.907], [3.282, 9.905, 20.316], [2.114, 0.992, 22.128], [9.846, 6.25, 23.897], [8.604, 2.792, 20.363], [8.476, 2.756, 22.42], [3.231, 9.743, 22.426], [4.589, 0.813, 17.638], [2.841, 0.012, 16.65], [0.681, 5.696, 19.672], [9.89, 4.504, 21.935], [2.118, 7.99, 22.134], [7.362, 4.509, 22.14], [2.114, 4.491, 22.129], [2.012, 7.799, 19.012], [9.848, 2.752, 23.892], [5.894, 7.999, 23.533], [3.23, 2.744, 22.421], [8.976, 3.549, 15.29], [6.284, 6.872, 15.115], [3.894, 8.817, 17.41], [0.46, 2.639, 17.688], [0.676, 3.091, 19.733], [3.785, 3.69, 16.444], [4.533, 7.558, 13.23], [0.354, 1.008, 12.328], [4.572, 1.331, 13.667], [1.07, 9.529, 16.657], [4.444, 6.268, 11.023], [2.027, 1.054, 18.296], [10.133, 1.403, 16.222], [7.556, 9.902, 12.912], [5.785, 4.216, 16.125], [5.863, 9.735, 17.2], [6.671, 7.874, 17.376], [1.086, 6.934, 16.764]]}, "structure_after_r2SCAN": {"cell_angstrom": [10.5, 10.5, 29.0], "elements": "Si O O O O Si O Si O O O O O O O O Si O O O O Si Si O Si Si Si Si O O O O O O O O O Si O O O Si Si O O O Si O Si Si Si Si O O Si O O O O O O O Si Si O O Si Si O Si O O Hf O O O Hf O O Hf O Hf Hf Hf O O O Hf Hf Hf O O O O O O O O O O O Hf O Hf Hf O O O Hf Hf O Hf O Hf O O O O O Hf Hf O O O O O Hf O O O O Hf Hf O Hf O O O O O O O Hf Hf O Ba O Sc O Sc O Sc Ba O Ba O O O O Sc O Ba", "tags": "111110011001101000000000011101110111111111001001100110110110101100000001212111111121211212121212122122221121111111212222212221112212211122221222111111111111111111", "positions_angstrom": [[3.168, 8.443, 13.421], [0.442, 5.377, 14.474], [3.221, 9.697, 14.431], [2.034, 7.292, 13.882], [4.048, 0.055, 10.234], [8.188, 0.898, 6.692], [1.486, 5.811, 5.043], [2.65, 10.309, 11.034], [8.448, 7.707, 12.51], [5.612, 6.841, 7.039], [10.018, 4.666, 8.302], [8.18, 3.393, 9.76], [10.372, 6.282, 11.438], [2.063, 1.444, 7.663], [8.663, 9.19, 10.363], [3.98, 1.221, 5.714], [5.26, 0.381, 6.285], [0.76, 6.857, 7.358], [5.217, 0.581, 7.886], [10.128, 4.132, 5.796], [8.543, 2.496, 7.019], [6.962, 6.324, 7.838], [1.515, 7.2, 5.952], [6.756, 0.891, 5.88], [4.861, 9.972, 8.994], [8.781, 9.238, 12.012], [9.574, 2.616, 10.185], [9.416, 2.228, 14.795], [9.312, 0.175, 5.718], [2.384, 1.04, 12.014], [7.891, 5.801, 10.798], [0.187, 3.682, 10.831], [3.102, 7.544, 6.166], [10.228, 9.698, 12.481], [3.075, 4.99, 14.769], [2.733, 8.908, 11.843], [6.227, 9.36, 9.597], [9.326, 5.198, 14.652], [1.492, 10.35, 9.879], [10.381, 1.809, 8.977], [6.351, 5.364, 9.0], [1.954, 5.648, 13.865], [1.259, 4.335, 5.756], [4.125, 8.691, 8.301], [1.622, 5.584, 9.664], [7.865, 5.227, 6.973], [2.407, 1.551, 6.033], [3.216, 2.0, 15.539], [8.851, 6.265, 11.975], [0.943, 5.465, 8.179], [9.067, 4.085, 7.051], [7.744, 9.174, 9.046], [5.859, 4.107, 11.196], [0.387, 9.993, 7.582], [7.666, 10.418, 14.415], [8.663, 5.214, 13.173], [1.448, 0.438, 5.337], [9.304, 1.526, 11.285], [2.031, 5.121, 12.258], [7.754, 7.709, 8.271], [0.053, 2.395, 13.705], [8.077, 10.421, 8.037], [7.06, 4.499, 10.259], [0.893, 5.103, 11.073], [0.643, 8.482, 5.399], [5.111, 9.277, 5.96], [0.287, 9.986, 5.959], [4.492, 8.036, 6.844], [2.027, 2.975, 5.299], [0.948, 0.635, 8.583], [1.867, 4.512, 7.259], [8.611, 6.129, 15.708], [8.475, 10.028, 22.286], [9.598, 4.396, 17.675], [4.594, 10.021, 23.772], [6.09, 2.286, 19.739], [1.1, 1.206, 19.961], [8.041, 1.512, 14.341], [0.63, 9.91, 20.287], [0.234, 8.046, 19.849], [9.609, 8.468, 18.222], [3.95, 8.413, 19.328], [0.641, 1.267, 23.383], [4.485, 1.264, 19.506], [7.36, 1.279, 22.003], [8.7, 6.783, 20.118], [1.973, 4.265, 17.396], [5.892, 1.274, 23.396], [7.529, 4.185, 16.972], [3.232, 6.512, 22.292], [9.944, 1.207, 18.629], [1.786, 10.014, 23.81], [5.778, 7.172, 19.575], [4.595, 6.516, 23.774], [3.46, 6.284, 20.163], [1.787, 6.512, 23.81], [7.752, 10.355, 17.822], [7.04, 6.528, 23.824], [1.79, 3.013, 23.81], [7.234, 4.952, 18.803], [4.645, 4.772, 21.808], [0.643, 8.265, 23.387], [4.641, 1.269, 21.811], [0.642, 4.764, 23.386], [2.32, 4.645, 19.361], [5.641, 9.804, 19.262], [4.598, 3.024, 23.765], [8.8, 9.687, 15.287], [9.684, 10.244, 17.06], [7.426, 8.453, 19.099], [6.181, 10.245, 15.024], [7.857, 1.409, 19.294], [4.287, 4.558, 18.412], [9.404, 4.831, 19.61], [9.888, 1.279, 21.799], [3.149, 2.822, 20.174], [9.892, 8.273, 21.803], [4.645, 8.264, 21.814], [9.845, 10.028, 23.757], [5.891, 4.774, 23.398], [8.478, 6.528, 22.292], [7.597, 2.382, 17.488], [7.363, 8.276, 22.006], [7.041, 3.025, 23.818], [7.037, 10.025, 23.815], [8.213, 10.026, 20.23], [5.482, 5.237, 19.791], [3.258, 10.186, 20.181], [2.114, 1.264, 21.995], [9.846, 6.522, 23.765], [8.612, 3.065, 20.234], [8.476, 3.028, 22.287], [3.231, 10.015, 22.293], [4.596, 1.101, 17.519], [2.819, 0.22, 16.559], [0.683, 5.953, 19.489], [9.889, 4.776, 21.802], [2.118, 8.263, 22.002], [7.362, 4.781, 22.008], [2.114, 4.764, 21.997], [2.009, 8.07, 18.887], [9.848, 3.024, 23.759], [5.894, 8.272, 23.401], [3.23, 3.016, 22.288], [8.898, 3.723, 15.211], [6.216, 7.058, 15.102], [3.915, 9.082, 17.318], [0.438, 2.873, 17.567], [0.67, 3.348, 19.594], [3.802, 3.811, 16.368], [4.51, 7.587, 13.149], [0.364, 1.039, 12.385], [4.618, 1.44, 13.546], [1.055, 9.73, 16.506], [4.408, 6.236, 11.019], [1.996, 1.296, 18.134], [10.095, 1.614, 16.114], [7.584, 10.009, 12.814], [5.768, 4.42, 16.014], [5.872, 10.006, 17.104], [6.67, 8.131, 17.285], [0.974, 7.103, 16.694]]}, "run_times": ["melt and quench of 2 cells with the learned potential PET-MAD, 64 runs (162 atoms): 1,989 to 7,762 s each on 4 vCPUs (AMD EPYC, Intel Xeon).", "r²SCAN relaxation, 128 runs (162 atoms): 109 to 644 s each on 16 vCPUs (AMD EPYC, Intel Xeon).", "HSE06 single point, 4 runs (162 atoms): 524 to 730 s each on 16 vCPUs (AMD EPYC)."]}